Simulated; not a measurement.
{"formula": "Ba2AuUS5", "space_group": "Cmc2_1", "property": "plasma frequency and Fermi velocity", "method": {"name": "r²SCAN+rVV10", "program": "The DFT code and BoltzTraP2 26.3.1", "known_error": "In our tests on 28 metals, its plasma frequencies missed the measured ones by 13% in the median and were mostly too high, most of all in the magnets Fe and FeSn, at 1.7 and 2.6 times the measured."}, "notes": ["BoltzTraP2 interpolated the bands from 1512 irreducible k-points. The sums over the Fermi surface are at 300 K, without spin–orbit coupling. The plasma frequency is Drude's, unscreened. All electrons are taken to have one mean free path λ, which isn't calculated. Correlations that make electrons heavier are left out.", "In reality an actinide's 5f bands are much changed by spin–orbit coupling and by correlation, which are left out, so these figures are only a rough guide wherever those bands reach the Fermi level.", "These are the figures of the magnetic order that is given, and can change much with that order.", "The remaining notes are on the crystal's structure and ground state.", "A partly filled 5f shell has several states in r²SCAN, and a calculation can end in one that is up to 0.1 eV per atom above the lowest, with another gap and another ranking of the magnetic orders.", "The ground state's moments on uranium are the spins alone, without the orbital moments that spin–orbit coupling brings. The real moments on uranium, and their order, may be quite different, or they may vanish.", "r²SCAN puts the filled 5f levels of uranium too high and the empty ones too low, which can close a gap, and then makes its magnetic order unreliable.", "r²SCAN+rVV10 can give a metal moments that are too large, or that the real one lacks, and can choose the wrong order."], "caution": "Some of these results are doubtful; see the notes after them.", "structure": {"cell": {"a": 4.093, "b": 17.918, "c": 12.654}, "sites": [["Ba", "4a", 0, 0.1146, 0], ["Ba", "4a", 0, 0.1209, 0.3698], ["Au", "4a", 0, 0.4551, 0.2495], ["U", "4a", 0, 0.198, 0.6778], ["S", "4a", 0, 0.0529, 0.6429], ["S", "4a", 0, 0.2948, 0.0386], ["S", "4a", 0, 0.3008, 0.3187], ["S", "4a", 0, 0.3427, 0.6827], ["S", "4a", 0, 0.4983, 0.9263]], "relaxed_in": "r²SCAN+rVV10", "starting_structure": "a calculated one from the Alexandria database"}, "values": {"plasma_frequency_eV": 1.24, "rms_fermi_velocity_1e5_m_per_s": 2.11, "resistivity_times_mean_free_path_1e-16_ohm_m2": 74.0, "lowest_plasma_frequency_eV": 0.12, "highest_plasma_frequency_eV": 1.79, "resistivity_times_mean_free_path_along_best_axis_1e-16_ohm_m2": 35.3, "resistivity_times_mean_free_path_along_worst_axis_1e-16_ohm_m2": null, "spin_polarisation_of_current_percent": 19}, "ground_state": {"method": "r²SCAN+rVV10", "program": "dft", "energy_above_hull_meV_per_atom": 26, "magnetic_order": "ferromagnetic"}, "notes_on_the_results": {"notes": ["The plasma frequency is 1.79 eV along a, 1.18 along c and 0.12 along b, with a root mean square of 1.24.", "The resistivity times λ is 35.3 × 10⁻¹⁶ Ω m² along a, 82.9 along c and 8200 along b, with a harmonic mean of 74.0. A product of over 999 isn't given as a value, since it is only rough, and the k-mesh's noise can make it far too low.", "The mean plasma frequency is 0.96 eV for the majority spin and 0.79 eV for the minority spin, which add in squares. In these sums the two spins have 0.27 and 0.08 states per eV and atom, with root-mean-square velocities of 1.84 and 2.84 × 10⁵ m/s. With one relaxation time, the current's spin polarisation is 19%, in favour of the majority spin.", "A plasma frequency under 0.2 eV may be mostly the k-mesh's noise."]}, "run_times": {"this_property": ["r²SCAN+rVV10 single point with band energies, 13 runs (18 atoms, 320 k-points, spin-polarised): from 2.9 min (bands at 102 k-points) to 9.6 min (bands at 320 k-points) on 16 vCPUs (Intel Xeon), summing to 66 min.", "BoltzTraP2, band interpolation and Boltzmann transport, 5 runs (18 atoms, 10 bands): from 2 s (48 irreducible k-points) to 13 s (1,512 irreducible k-points) on 4 vCPUs (AMD EPYC), summing to 22 s.", "Together these used 18 vCPU-hours."]}}